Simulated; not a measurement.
{"material": "amorphous Ge₃₅S₃₅Te₃₀", "nominal_atomic_percent": {"Ge": 35.0, "S": 35.0, "Te": 30.0}, "how_its_cells_were_made": "A learned potential (a NEP) cooled 6 melts of about 100 atoms (starting temperature 1200 K) at 0.7 K/ps, under 0.3 GPa, and another, PET-MAD, annealed them. VASP, in r²SCAN+rVV10 without spin, then relaxed each glass's atoms and volume at 0 K. The melts were cooled under a load, which was chosen to bring six trial glasses near their measured densities. So fast a quench leaves more disorder than a real glass has, and the composition may really crystallise or unmix.", "cell": "Number 2 of 6. One cell's values scatter about the glass's.", "atoms_in_the_cell": {"Ge": 35, "S": 35, "Te": 30}, "structure": {"method": "A learned potential's quench, last relaxed in r²SCAN+rVV10 by our DFT code.", "cubic_cell_side_angstrom": 14.399, "positions_angstrom": {"Ge": [[8.17, 8.06, 9.33], [5.51, 3.17, 8.39], [5.72, 1.59, 11.43], [5.91, 12.57, 4.58], [7.44, 11.78, 1.14], [7.33, 10.55, 7.03], [13.88, 12.89, 4.09], [6.92, 7.13, 7.27], [10.21, 3.67, 13.58], [3.88, 6.54, 4.66], [11.09, 12.36, 1.31], [9.91, 4.89, 2.48], [0.21, 9.94, 10.95], [12.38, 1.01, 13.5], [2.51, 3.02, 2.31], [4.54, 13.63, 2.28], [2.21, 10.94, 12.16], [0.8, 14.08, 11.51], [3.11, 0.62, 9.51], [10.46, 5.43, 9.02], [14.38, 2.14, 5.69], [7.5, 6.58, 4.93], [3.64, 8.07, 9.95], [13.66, 4.54, 13.06], [6.17, 4.71, 2.18], [13.39, 7.16, 8.06], [7.78, 4.32, 13.41], [11.08, 10.61, 12.46], [8.42, 9.42, 12.92], [8.67, 2.33, 9.71], [9.47, 11.74, 4.23], [10.84, 6.94, 5.63], [11.07, 14.24, 5.85], [1.49, 7.73, 13.22], [0.84, 7.75, 4.5]], "S": [[5.6, 12.81, 0.45], [7.36, 11.15, 3.45], [8.05, 10.32, 9.13], [2.82, 6.76, 11.73], [9.08, 13.23, 0.73], [9.42, 10.74, 6.21], [9.0, 11.39, 12.06], [2.44, 7.27, 3.0], [5.87, 7.17, 3.5], [8.72, 4.55, 10.14], [13.91, 8.34, 12.36], [12.08, 8.49, 6.53], [12.33, 11.62, 14.01], [9.55, 13.94, 4.16], [10.46, 8.61, 13.25], [6.02, 0.19, 3.7], [9.21, 7.87, 4.36], [11.99, 1.81, 5.56], [4.04, 11.86, 3.64], [11.66, 5.42, 13.54], [14.19, 2.5, 13.74], [13.03, 14.12, 11.66], [5.12, 3.54, 10.55], [9.62, 14.05, 7.54], [9.88, 5.29, 6.83], [7.91, 1.45, 11.65], [5.08, 14.19, 10.29], [6.23, 12.51, 6.76], [1.82, 12.9, 13.13], [5.76, 9.01, 6.65], [10.37, 7.59, 9.6], [7.35, 9.66, 0.5], [10.69, 10.66, 2.72], [11.05, 2.27, 12.1], [7.35, 2.02, 7.92]], "Te": [[13.27, 8.37, 2.9], [4.88, 5.52, 7.49], [1.24, 13.26, 9.09], [12.82, 14.2, 2.06], [10.71, 0.74, 9.37], [0.05, 5.23, 10.61], [0.69, 10.83, 2.94], [0.02, 2.94, 2.96], [2.34, 0.47, 1.78], [1.37, 10.1, 5.59], [4.19, 3.73, 4.18], [7.17, 2.27, 0.78], [0.47, 5.81, 6.16], [12.42, 12.05, 6.05], [1.19, 8.9, 8.71], [4.21, 10.63, 10.63], [10.59, 2.56, 1.58], [12.28, 10.81, 10.16], [8.4, 6.25, 0.84], [3.56, 1.86, 7.27], [3.04, 4.31, 0.03], [6.93, 7.7, 11.62], [12.6, 3.9, 9.15], [12.16, 5.63, 3.77], [4.73, 1.73, 13.84], [8.01, 4.07, 4.2], [2.0, 1.96, 11.44], [1.28, 14.17, 5.43], [2.68, 9.64, 14.38], [0.67, 5.9, 0.52]]}}, "density": {"method": "The volume that VASP's r²SCAN+rVV10 gave after the learned potential's quench.", "known_error": "It was about 4% under the measured density in 32 chalcogenide glasses and films.", "g_per_cm3": 4.17}, "thermal_conductivity": {"method": "Calculated by the harmonic theory of Allen and Feldman, in r²SCAN+rVV10 without spin, by our plane-wave PAW DFT code. That relaxed the cell's atoms again at its volume, to 0.003 eV/Å, and found its force constants by perturbation theory, at 300 eV and Γ. They were interpolated to 4×4×4 wavevectors, with the long-ranged forces of the Born charges. A mode's diffusivity sums its couplings to the others by the heat flux, and we gave that sum's delta function a Gaussian's standard deviation of 0.45 meV, which is four spacings of the lower half of the modes. The modes have Bose–Einstein statistics, and the structure is frozen at every temperature. Anharmonicity, the long free paths of sound waves, any electrons' heat and a film's interfaces are left out.", "known_error": "It usually reads low, and it failed its check on changes. For about 35 chalcogenide glasses and films at room temperature, it gave a median of about 0.75 of the measured value, and 0.6 to 1.15 for eight in ten. Most bulk selenides read about 0.7, as did Ge₂Sb₂Te₅, the best-measured film, while one laboratory's films and two Te-rich glasses mostly read high. It followed the changes among bulk Ge–Ga–Se glasses, but among like tellurides it did worse than assuming none. Other temperatures are unchecked, and many such glasses soften or crystallise below 600 K.", "cautions": ["Some of these results are doubtful; see the notes after them."], "at_300_k_w_per_m_k": 0.151, "along_x_y_and_z_at_300_k_w_per_m_k": [0.162, 0.136, 0.154], "by_temperature_w_per_m_k": {"100 K": 0.133, "150 K": 0.142, "200 K": 0.147, "250 K": 0.149, "300 K": 0.151, "400 K": 0.152, "500 K": 0.153, "600 K": 0.153}, "notes_on_the_results": {"cautions": ["In this cell, some interpolated modes away from Γ are imaginary, and are left out."]}}, "dielectric_response": {"method": "Perturbation theory in r²SCAN+rVV10 by our DFT code, on one shifted k-point, with the ions' part from the harmonic modes at Γ. One soft mode can dominate that part in a cell.", "known_error": "These weren't checked against measurements, and defect levels in a quenched cell's gap can inflate them. In 99 chalcogenide cells the electronic constant was a median 6% above that of a method in VASP, and the static one 9%. In this cell, the program warned that the k-points may be too few for this response.", "electronic_dielectric_constant": 9.44, "static_dielectric_constant": 18.0, "mean_born_charges_e": {"Ge": 2.39, "S": -1.76, "Te": -0.74}}, "run_times": ["r²SCAN+rVV10 relaxation, perturbation theory with a field and Allen–Feldman sums in our DFT code (100 atoms): 918 s on 16 vCPUs (AMD EPYC)."]}